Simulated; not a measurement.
{"formula": "DyNiSn", "space_group": "P-62m", "property": "electric field gradients and quadrupole couplings", "method": {"name": "r²SCAN", "program": "our DFT code", "known_error": "In our tests on 74 crystals, 83 quadrupole couplings of various elements lay typically 10% from the measured ones, and within 25% four times in five, though small ones can be far off."}, "notes": ["The gradients are for atoms at rest. Vzz is the tensor's principal value of largest size. A coupling is the size of eQVzz/h, for the isotope's tabulated quadrupole moment Q (Stone, IAEA, INDC(NDS)-0833, 2021). A site's number counts its element's sites in the structure's order.", "Spin–orbit coupling is left out, which can move the gradients at and beside Sn. In our tests it moved some heavy elements' by next to nothing, and Bi's in Bi₂Se₃ by over half.", "In our tests on five metals of lanthanides with 4f in the core, each relaxed in both codes, our DFT code's and VASP's gradients at atoms other than the lanthanide and Pt differed by up to a quarter, and small ones and their asymmetries by more.", "Any hyperfine field from the 4f moments of Dy is left out.", "The remaining notes are on the crystal's structure and ground state.", "Dy is calculated as trivalent, with its 4f electrons held in the core, so their moment and levels are left out. Its PAW file is pslibrary's, regenerated with an added f projector that was set by agreement with VASP.", "The ground state's values with spin–orbit coupling are our DFT code's without it, plus the changes that VASP finds in r²SCAN, since our DFT code can't add it with our PAW files that hold 4f electrons in the core."], "caution": "Some of these results are doubtful; see the notes after them.", "values": {"sites": {"Dy": {"Vzz_1e21_V_per_m2": null}, "Ni1": {"Vzz_1e21_V_per_m2": 2.84, "asymmetry": 0.0, "Vzz_axis": "along c", "isotope": "61Ni", "quadrupole_coupling_size_MHz": 11.1, "highest_NQR_line_MHz": 5.56}, "Ni2": {"Vzz_1e21_V_per_m2": 5.87, "asymmetry": 0.0, "Vzz_axis": "along c", "isotope": "61Ni", "quadrupole_coupling_size_MHz": 23.0, "highest_NQR_line_MHz": 11.5}, "Sn": {"Vzz_1e21_V_per_m2": 8.67, "asymmetry": 0.44}}}, "structure": {"cell": {"a": 7.222, "c": 3.913}, "sites": [["Dy", "3f", 0.4088, 0, 0], ["Ni", "1a", 0, 0, 0], ["Ni", "2d", "1/3", "2/3", 0.5], ["Sn", "3g", 0.7443, 0, 0.5]], "relaxed_in": "r²SCAN", "starting_structure": "a calculated one from the Open Quantum Materials Database"}, "ground_state": {"method": "r²SCAN", "program": "our DFT code", "energy_above_hull_meV_per_atom": 11, "magnetic_order_without_4f_moments": "none"}, "notes_on_the_results": {"notes": ["In 10²¹ V/m², Vzz comes out as +4.09 (asymmetry 0.73) at Dy. That isn't given as a value, since the 4f electrons are frozen as a round shell, which leaves out their own gradient.", "By Löwdin's projections, Ni1's d orbitals hold 8.90 electrons, and dxy + dx²−y² − (dxz + dyz)/2 − dz² is +0.10, with z along the axis of Vzz; Ni2's d orbitals hold 8.91 electrons, and dxy + dx²−y² − (dxz + dyz)/2 − dz² is +0.02, with z along the axis of Vzz. These counts move charge from anions to cations, so they compare only between sites with like neighbours, and to about 0.03 electron. A positive imbalance makes Vzz more positive, but uneven p orbitals, which aren't counted, often outweigh it.", "The gradient at Ni1 and Ni2 is less sure than the known error says. In our repeats of gradients over 0.3 × 10²¹ V/m² that passed our other checks, our DFT code's and VASP's sizes differed by over a quarter at 17 of 48 sites of Ni and 12 of 44 of Ir, against 4% of all others.", "At Sn, a coarser mesh of k-points may change the gradient by up to a quarter, or by 0.04 × 10²¹ V/m² where it is small.", "The remaining notes are on the crystal's structure and ground state.", "The crystal lies 11 meV per atom above another structure of this formula, a measured one (COD 1525178) in space group Pnma."]}, "run_times": {"this_property": ["Our DFT code, r²SCAN single point with electric field gradients (9 atoms, 3,024 k-points): 30 s on 16 vCPUs (AMD EPYC).", "Our DFT code, r²SCAN single point with electric field gradients (9 atoms, 1,296 k-points): 53 s on 4 vCPUs (AMD EPYC).", "Our DFT code, r²SCAN single point (9 atoms, 637 k-points): 42 s on 4 vCPUs (AMD EPYC).", "Together these used 14 vCPU-minutes."]}}